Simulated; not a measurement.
{"formula": "ScTaFeCo", "space_group": "F-43m", "property": "orbital make-up of the electronic states", "method": {"name": "r²SCAN, with Löwdin's projections of the states", "program": "our DFT code", "known_error": "In our tests on 61 crystals, our DFT code and VASP agreed within 0.05 eV on a centre and 1 point on a share nine times in ten, but another choice of orbitals often changes a share by 10 to 60% of itself, and typically moves a centre by 0.1 eV, or by 0.3 for an early metal's d and 0.7 for a metal's p."}, "notes": ["Our DFT code projects the states on free atoms' orbitals, made orthogonal by Löwdin's method, and our own script averages over energy, so counts and shares are approximate.", "A shell's centre is the mean energy of the middle 80% of its filled states, over all its element's atoms, and its marks are the means around their 10% and 90% points. Its count includes its share of the bonds, so a formally empty shell has one too.", "Energies are from the Fermi level, and states are counted down to −12 eV, or −17 for Sc 3d and Ta 5d. A shell may have gaps between its marks, so its centre is a mean and needn't be a level. Weight in a distant band can pull a mark far out, and the centre too.", "Densities of states are of both spins, and are converged to about 5%, except beside narrow peaks and in dips. Those at the Fermi level are averaged over about 0.1 eV, so beside a steep edge they take in its tail.", "The rest of the states lies in shells that aren't named, such as most elements' outer s, or in no orbital, as between the atoms. Most metals' empty p shells aren't projected on, so their neighbours' counts and shares take in part of that weight.", "The d shell of Sc is wide enough to take in part of the neighbours' states, so its weight in the filled states and at the Fermi level can be too high.", "These states are calculated without spin–orbit coupling, which would split Ta 5d.", "The remaining notes are on the crystal's structure and ground state.", "r²SCAN puts the magnetic metals Cr, Fe and Co too low in energy beside many of their compounds, so one that has been made can seem unstable, most of all where that element is among its competing phases.", "r²SCAN can give a metal moments that are too large, or that the real one lacks, and can choose the wrong order."], "structure": {"cell": {"a": 6.165}, "sites": [["Sc", "4a", 0, 0, 0], ["Ta", "4b", 0.5, 0.5, 0.5], ["Fe", "4c", 0.25, 0.25, 0.25], ["Co", "4d", 0.75, 0.75, 0.75]], "relaxed_in": "r²SCAN", "starting_structure": "a calculated one from the Alexandria database"}, "values": {"filled_shells": {"Sc 3d": {"electrons_per_atom": 2.0, "centre_eV": -2.21, "lower_mark_eV": -4.2, "upper_mark_eV": -0.7}, "Ta 5d": {"electrons_per_atom": 4.0, "centre_eV": -2.5, "lower_mark_eV": -4.0, "upper_mark_eV": -0.9}, "Fe 3d": {"electrons_per_atom": 6.9, "centre_eV": -1.64, "lower_mark_eV": -3.2, "upper_mark_eV": -0.6}, "Co 3d": {"electrons_per_atom": 7.8, "centre_eV": -2.28, "lower_mark_eV": -3.6, "upper_mark_eV": -0.9}}, "states_at_the_fermi_level_per_eV_per_atom": 0.42, "mean_states_per_eV_per_atom_in_ranges_from_the_fermi_level": {"−1.5 to 0 eV": 1.16, "−0.3 to 0 eV": 0.49, "0 to 0.3 eV": 0.42, "0 to 1.5 eV": 0.68}, "shares_at_the_fermi_level_percent": {"Ta 5d": 31, "Fe 3d": 23, "Co 3d": 12, "Sc 3d": 11, "the rest": 23}, "states_at_the_fermi_level_per_eV_per_atom_of_its_element": {"Sc 3d": 0.19, "Ta 5d": 0.52, "Fe 3d": 0.38, "Co 3d": 0.21}}, "ground_state": {"method": "r²SCAN", "program": "our DFT code", "energy_above_hull_meV_per_atom": 110, "magnetic_order": "ferromagnetic"}, "notes_on_the_results": {"notes": ["Within 1.5 eV of the Fermi level the density of states, per eV and atom and averaged over about 0.1 eV, is highest (1.88) at the lower end of that range. Within 1.5 eV of the Fermi level it is lowest (0.41) at +0.10 eV."]}, "run_times": {"this_property": ["Our DFT code, r²SCAN single point with density of states (4 atoms, 10×10×10 k-mesh, 18×18×18 k-mesh for the density of states, spin-polarised): 53 s on 4 vCPUs (Intel Xeon)."]}}